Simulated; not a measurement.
{"formula": "BaNiCo2F8", "space_group": "P-1", "property": "band gap and magnetic moments under pressure", "method": {"name": "r²SCAN+U (U = 2.4 eV on Ni and 2.3 eV on Co), from cells of slightly less and more volume with the shape and atoms relaxed, at 0 K", "program": "dft", "known_error": "In our tests of r²SCAN on nine mostly stiff crystals without moments, the gap's dE/d ln V was on average 1.0 eV from the measured one and its dE/dP 7 meV per GPa, though a soft crystal's error per GPa can be many times that, and those tests say nothing of a magnet's slopes."}, "notes": ["The remaining notes are on the crystal's structure and ground state.", "In our tests on five chlorides and bromides, the gap in r²SCAN with a U was up to 1.5 eV too narrow. We have tested no fluoride, whose gap may be several eV too narrow.", "r²SCAN+U can choose the wrong magnetic order, or give one to a crystal that really has none."], "caution": "Some of these results are doubtful; see the notes after them.", "values": {"gap_slope_with_pressure_meV_per_GPa": 11.0, "gap_slope_with_log_volume_eV": -0.55, "least_direct_gap_slope_with_log_volume_eV": -0.77, "log_moment_slope_with_log_volume": 0.02, "hydrostatic_bulk_modulus_GPa": 49.7}, "structure": {"cell": {"a": 4.466, "b": 4.938, "c": 7.733, "alpha": 94.24, "beta": 93.21, "gamma": 92.62}, "sites": [["Ba", "1a", 0, 0, 0], ["Ni", "1b", 0, 0, 0.5], ["Co", "2i", 0.4807, 0.5303, 0.6927], ["F", "2i", 0.1384, 0.2361, 0.3182], ["F", "2i", 0.1827, 0.2318, 0.7131], ["F", "2i", 0.3369, 0.7326, 0.4866], ["F", "2i", 0.454, 0.7275, 0.9175]], "relaxed_in": "r²SCAN+U (U = 2.4 eV on Ni and 2.3 eV on Co)", "starting_structure": "a calculated one from the Alexandria database"}, "ground_state": {"method": "r²SCAN+U", "program": "dft", "energy_above_hull_meV_per_atom": 107, "band_gap_eV": 3.84, "magnetic_order": "antiferromagnetic"}, "notes_on_the_results": {"notes": ["With 2% less and more volume (steps of 0.02 in ln V), and the shape and atoms relaxed, in the same magnetic order, the pressure changes by +1.04 and −0.95 GPa, which is a bulk modulus of 49.7 GPa. Each 1% of volume changes a by 0.41%, b by 0.32% and c by 0.30%, and the angles too.", "The r²SCAN+U gap changes by +11 meV when squeezed and by −11 meV when stretched, so dE/d ln V is −0.55 eV and dE/dP is 11.0 meV per GPa.", "The least direct gap changes by +16 meV when squeezed and by −15 meV when stretched, so its dE/d ln V is −0.77 eV and its dE/dP is 15.5 meV per GPa.", "The integral of the spin density's size, which is 0.65 μB per atom, changes by −0.04% when squeezed and by +0.03% when stretched, so d ln m/d ln V is 0.02.", "A slope of under 1 eV in the volume is within the method's error, so even its sign is unsure."]}, "run_times": {"this_property": ["r²SCAN+U relaxation in a fixed cell, 9 runs (24 atoms, 112 k-points, spin-polarised): from 49 s (2 steps) to 8.0 min (5 steps) on 16 vCPUs, summing to 23 min.", "r²SCAN+U single point with band energies, 3 runs (24 atoms, 112 k-points, bands at 68 k-points, spin-polarised): 43 to 77 s each on 16 vCPUs, summing to 3.3 min.", "Together these used 6.9 vCPU-hours."]}}